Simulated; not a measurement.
{"formula": "BaSc2Ge3O10", "space_group": "P2_1/m", "property": "relaxed structure and formation energy", "method": {"name": "r²SCAN", "program": "dft", "known_error": "On oxides and halides in our tests, it missed measured formation enthalpies by 0.07 eV per atom and volumes by 1% on average. Its competing phases and elements may have used any of our builds. Put on one zero, their energies agreed within 0.13 meV per atom in nine of ten, but about one magnetic run in fifty ended in another state."}, "notes": ["A learned potential took the relaxation's first steps, and DFT finished it. No distortion of lower symmetry was looked for, except any that an order of spins or orbitals brings, so the crystal may be unstable against one.", "The hull is built from a list of measured and predicted phases of these elements, in the same method. Most of those were relaxed by a learned potential and then loosely by DFT, which in a few left the potential's cell as it was.", "In our tests the cohesive energies of 22 transition metals missed by 0.4 eV per atom on average, and a compound carries its elements' errors in proportion.", "A label such as Ge1 counts that element's sites, in the structure's order.", "The formation energy is relative to bcc Ba, hcp Sc (ferromagnetic in r²SCAN, unlike the real metal; the moments lower that metal by about 40 meV per Sc atom), diamond Ge and O₂ molecules.", "Our list of phases has no other structure of this formula, so none was compared.", "The gap in r²SCAN is typically 20 to 30% too narrow, by our tests."], "values": {"formation_energy_eV_per_atom": -2.696, "energy_above_hull_meV_per_atom": 0, "cohesive_energy_eV_per_atom": 5.83, "band_gap_eV": 4.55, "gap_is_direct": false, "least_direct_gap_eV": 4.58, "density_g_per_cm3": 4.73, "volume_Å3_per_atom": 13.27, "magnetic_order": "none", "dimensions_of_bonding": 3, "is_polar": false, "nearest_neighbours_Å": {"Ge–O": 1.73, "Sc–O": 2.06, "Ba–O": 2.69}, "neighbours": {"Ba": "7 O at 2.69 to 2.86 Å [1 more O at 3.41 Å]", "Sc": "6 O at 2.06 to 2.26 Å", "Ge1 and Ge2": "4 O at 1.73 to 1.79 Å [GeO₄ tetrahedron, angles 101 to 122°]", "O1": "1 Ge at 1.74 Å, 2 Sc at 2.26 Å and 1 Ba at 2.78 Å", "O2 and O3": "1 Ge at 1.74 to 1.76 Å and 2 Sc at 2.14 to 2.16 Å", "O4 and O6": "1 Ge at 1.73 to 1.74 Å, 1 Sc at 2.06 Å (Ge–O–Sc 127 to 133°) and 1 Ba at 2.69 to 2.71 Å", "O5": "2 Ge at 1.76 and 1.79 Å (128° apart) and 1 Ba at 2.86 Å"}, "shortest_distances_of_other_pairs_Å": {"Ge–Ge": 3.2, "Sc–Ge": 3.33, "Sc–Sc": 3.44, "Ba–Ge": 3.54, "Ba–Sc": 3.99}, "lowest_mixture_of_other_formulas": [{"formula": "Sc2GeO5", "space_group": "C2/c", "share_of_atoms": 0.5, "formation_energy_eV_per_atom": -3.118, "structure_is_from": "the Materials Project"}, {"formula": "BaGe4O9", "space_group": "P321", "share_of_atoms": 0.292, "formation_energy_eV_per_atom": -2.097, "structure_is_from": "the Materials Project"}, {"formula": "BaGeO3", "space_group": "C2/c", "share_of_atoms": 0.208, "formation_energy_eV_per_atom": -2.502, "structure_is_from": "OQMD"}], "energy_above_that_mixture_meV_per_atom": -4}, "structure": {"cell": {"a": 5.455, "b": 12.153, "c": 6.725, "beta": 107.66}, "sites": [["Ba", "2e", 0.2216, 0.25, 0.4681], ["Sc", "4f", 0.1408, 0.6043, 0.169], ["Ge", "2e", 0.4353, 0.25, 0.0204], ["Ge", "4f", 0.3028, 0.5434, 0.7011], ["O", "2e", 0.1229, 0.25, 0.8504], ["O", "2e", 0.7026, 0.25, 0.9314], ["O", "4f", 0.1122, 0.5344, 0.8704], ["O", "4f", 0.122, 0.606, 0.4709], ["O", "4f", 0.4394, 0.1378, 0.1873], ["O", "4f", 0.4707, 0.0767, 0.695]], "relaxed_in": "r²SCAN", "before_relaxation": {"source": "a guess, made by putting other elements into another crystal's structure, and relaxing or resizing it with learned potentials", "space_group": "P2_1/m", "cell": {"a": 5.449, "b": 12.175, "c": 6.724, "beta": 107.43}, "sites": [["Ba", "2e", 0.2238, 0.25, 0.4702], ["Sc", "4f", 0.1413, 0.604, 0.1685], ["Ge", "2e", 0.4343, 0.25, 0.0223], ["Ge", "4f", 0.3027, 0.5439, 0.6997], ["O", "2e", 0.122, 0.25, 0.852], ["O", "2e", 0.6992, 0.25, 0.9294], ["O", "4f", 0.1119, 0.5348, 0.8697], ["O", "4f", 0.1223, 0.6069, 0.4705], ["O", "4f", 0.4379, 0.1377, 0.1885], ["O", "4f", 0.4716, 0.0759, 0.6938]]}}, "notes_on_the_results": {"notes": ["Through its 7 O, Ba shares edges with 2 Sc and 1 Ge, and corners with 2 Sc and 7 Ge. Through its 6 O, Sc shares edges with 1 Ba and 2 Sc, and corners with 1 Ba and 6 Ge. Through its 4 O, Ge1 shares an edge with 1 Ba, and corners with 1 Ba, 4 Sc and 2 Ge (Ge–O–Ge 128°). Through its 4 O, Ge2 shares corners with 3 Ba, 4 Sc and 1 Ge (Ge–O–Ge 128°).", "The relaxed crystal is itself among the listed phases, one built by analogy with a form of BaSc₂Si₃O₁₀.", "No moments survive from a start with parallel spins.", "The band gap is indirect, from the zone-boundary point k = (0, 0, 0.5) to Γ. The least direct gap lies at Γ. Here k is in the reciprocal axes of the conventional cell."]}, "run_times": {"relaxation_and_ground_state": ["The learned potential PET-MAD, first guess at the structure, which DFT may not use (32 atoms): 13 s on 4 vCPUs (AMD EPYC).", "r²SCAN single point, 2 runs (32 atoms): 15 s (24 k-points, spin-polarised) and 15 s (105 k-points) on 16 vCPUs (AMD EPYC).", "r²SCAN relaxation (32 atoms, 24 k-points, 5 steps): 16 s on 16 vCPUs (AMD EPYC).", "r²SCAN single point with band energies, 2 runs (32 atoms, 24 k-points): 13 s (bands at 20 k-points) and 23 s (bands at 81 k-points) on 16 vCPUs (AMD EPYC).", "Together these used 23 vCPU-minutes."]}}